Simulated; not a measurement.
{"formula": "WO3", "space_group": "P2_12_12_1", "property": "infrared spectrum", "method": {"name": "r²SCAN, from the harmonic vibrations at Γ and the Born charges", "program": "dft", "known_error": "In our tests of r²SCAN on 200 measured infrared and Raman lines of 41 crystals, half of the frequencies were within 1.6% and nine in ten within 7%, soft ones worst, but no intensity was compared with a measurement."}, "notes": ["By symmetry, the optical modes are 12A, seen in Raman spectra alone; and 11B1 + 11B2 + 11B3, seen in both Raman and infrared spectra.", "Only a few kinds of bond are examined in naming a mode's motion, so it may also stretch others.", "The lines are at their harmonic, transverse frequencies. Stability away from Γ wasn't calculated. Intensities are areas, averaged over directions and for a mole of the formula as it's written. A relative one has the largest as 100, and is null where symmetry forbids the line. Brackets give the direction of the field that is absorbed. Only the main shares of the kinetic energy are given.", "The values leave out spin–orbit coupling.", "The remaining notes are on the crystal's structure and ground state.", "The gap in r²SCAN is typically 20 to 30% too narrow, by our tests."], "caution": "Some of these results are doubtful; see the notes after them.", "structure": {"cell": {"a": 5.196, "b": 5.287, "c": 7.736}, "sites": [["W", "4a", 0.2348, 0.0028, 0.0361], ["O", "4a", 0.0364, 0.2873, 0.0329], ["O", "4a", 0.0306, 0.2789, 0.467], ["O", "4a", 0.1845, 0.0078, 0.7559]], "relaxed_in": "r²SCAN", "starting_structure": "a calculated one from the Alexandria database"}, "values": {"infrared_active_lines": 33, "strongest_line_cm-1": 627, "its_intensity_km_per_mol": 2180, "total_intensity_km_per_mol": 9122, "highest_polar_longitudinal_frequency_cm-1": 1072, "lines": [{"frequency_cm-1": 57, "symmetry": "A", "relative_intensity": null, "raman_active": true, "kinetic_energy": "W 73%, O 27%"}, {"frequency_cm-1": 60, "symmetry": "B1 (∥ c)", "relative_intensity": 0, "raman_active": true, "kinetic_energy": "W 72%, O 28%"}, {"frequency_cm-1": 76, "symmetry": "B1 (∥ c)", "relative_intensity": 0, "raman_active": true, "kinetic_energy": "O 80%, W 20%"}, {"frequency_cm-1": 88, "symmetry": "A", "relative_intensity": null, "raman_active": true, "kinetic_energy": "O 60%, W 40%"}, {"frequency_cm-1": 128, "symmetry": "B3 (∥ a)", "relative_intensity": 3, "raman_active": true, "kinetic_energy": "O 90%"}, {"frequency_cm-1": 145, "symmetry": "A", "relative_intensity": null, "raman_active": true, "kinetic_energy": "W 74%, O 26%"}, {"frequency_cm-1": 166, "symmetry": "B2 (∥ b)", "relative_intensity": 13, "raman_active": true, "kinetic_energy": "W 70%, O 30%"}, {"frequency_cm-1": 176, "symmetry": "A", "relative_intensity": null, "raman_active": true, "kinetic_energy": "O 97%"}, {"frequency_cm-1": 180, "symmetry": "B2 (∥ b)", "relative_intensity": 47, "raman_active": true, "kinetic_energy": "O 56%, W 44%"}, {"frequency_cm-1": 182, "symmetry": "B3 (∥ a)", "relative_intensity": 15, "raman_active": true, "kinetic_energy": "W 61%, O 39%"}, {"frequency_cm-1": 206, "symmetry": "B3 (∥ a)", "relative_intensity": 13, "raman_active": true, "kinetic_energy": "W 56%, O 44%"}, {"frequency_cm-1": 206, "symmetry": "A", "relative_intensity": null, "raman_active": true, "kinetic_energy": "W 59%, O 41%"}, {"frequency_cm-1": 206, "symmetry": "B1 (∥ c)", "relative_intensity": 0, "raman_active": true, "kinetic_energy": "O 60%, W 40%"}, {"frequency_cm-1": 237, "symmetry": "B2 (∥ b)", "relative_intensity": 13, "raman_active": true, "kinetic_energy": "O 61%, W 39%"}, {"frequency_cm-1": 256, "symmetry": "A", "relative_intensity": null, "raman_active": true, "kinetic_energy": "O 96%"}, {"frequency_cm-1": 267, "symmetry": "B3 (∥ a)", "relative_intensity": 8, "raman_active": true, "kinetic_energy": "O 92%"}, {"frequency_cm-1": 267, "symmetry": "B1 (∥ c)", "relative_intensity": 5, "raman_active": true, "kinetic_energy": "O 69%, W 31%"}, {"frequency_cm-1": 271, "symmetry": "B3 (∥ a)", "relative_intensity": 9, "raman_active": true, "kinetic_energy": "O 64%, W 36%"}, {"frequency_cm-1": 284, "symmetry": "B2 (∥ b)", "relative_intensity": 2, "raman_active": true, "kinetic_energy": "O 85%"}, {"frequency_cm-1": 297, "symmetry": "A", "relative_intensity": null, "raman_active": true, "kinetic_energy": "O 91%"}, {"frequency_cm-1": 306, "symmetry": "B3 (∥ a)", "relative_intensity": 6, "raman_active": true, "kinetic_energy": "O 97%"}, {"frequency_cm-1": 318, "symmetry": "B2 (∥ b)", "relative_intensity": 0, "raman_active": true, "kinetic_energy": "O 91%"}, {"frequency_cm-1": 335, "symmetry": "B1 (∥ c)", "relative_intensity": 0, "raman_active": true, "kinetic_energy": "O 80%, W 20%"}, {"frequency_cm-1": 336, "symmetry": "B2 (∥ b)", "relative_intensity": 5, "raman_active": true, "kinetic_energy": "O 96%"}, {"frequency_cm-1": 350, "symmetry": "B3 (∥ a)", "relative_intensity": 1, "raman_active": true, "kinetic_energy": "O 96%"}, {"frequency_cm-1": 362, "symmetry": "A", "relative_intensity": null, "raman_active": true, "kinetic_energy": "O 76%, W 24%"}, {"frequency_cm-1": 372, "symmetry": "B1 (∥ c)", "relative_intensity": 12, "raman_active": true, "kinetic_energy": "O 70%, W 30%"}, {"frequency_cm-1": 373, "symmetry": "B3 (∥ a)", "relative_intensity": 3, "raman_active": true, "kinetic_energy": "O 70%, W 30%"}, {"frequency_cm-1": 420, "symmetry": "B2 (∥ b)", "relative_intensity": 2, "raman_active": true, "kinetic_energy": "O 72%, W 28%"}, {"frequency_cm-1": 428, "symmetry": "B1 (∥ c)", "relative_intensity": 0, "raman_active": true, "kinetic_energy": "O 99%"}, {"frequency_cm-1": 430, "symmetry": "A", "relative_intensity": null, "raman_active": true, "kinetic_energy": "O 99%"}, {"frequency_cm-1": 461, "symmetry": "B2 (∥ b)", "relative_intensity": 0, "raman_active": true, "kinetic_energy": "O 99%"}, {"frequency_cm-1": 464, "symmetry": "B1 (∥ c)", "relative_intensity": 0, "raman_active": true, "kinetic_energy": "O 100%"}, {"frequency_cm-1": 615, "symmetry": "B1 (∥ c)", "relative_intensity": 0, "raman_active": true, "kinetic_energy": "O 99%", "motion": "stretches W–O"}, {"frequency_cm-1": 627, "symmetry": "B2 (∥ b)", "relative_intensity": 100, "raman_active": true, "kinetic_energy": "O 99%", "motion": "stretches W–O"}, {"frequency_cm-1": 650, "symmetry": "A", "relative_intensity": null, "raman_active": true, "kinetic_energy": "O 98%", "motion": "stretches W–O"}, {"frequency_cm-1": 667, "symmetry": "B3 (∥ a)", "relative_intensity": 84, "raman_active": true, "kinetic_energy": "O 98%", "motion": "stretches W–O"}, {"frequency_cm-1": 720, "symmetry": "B3 (∥ a)", "relative_intensity": 5, "raman_active": true, "kinetic_energy": "O 93%", "motion": "stretches W–O"}, {"frequency_cm-1": 735, "symmetry": "A", "relative_intensity": null, "raman_active": true, "kinetic_energy": "O 94%", "motion": "stretches W–O"}, {"frequency_cm-1": 796, "symmetry": "B1 (∥ c)", "relative_intensity": 70, "raman_active": true, "kinetic_energy": "O 95%", "motion": "stretches W–O"}, {"frequency_cm-1": 805, "symmetry": "A", "relative_intensity": null, "raman_active": true, "kinetic_energy": "O 95%", "motion": "stretches W–O"}, {"frequency_cm-1": 867, "symmetry": "B2 (∥ b)", "relative_intensity": 0, "raman_active": true, "kinetic_energy": "O 90%", "motion": "stretches W–O"}, {"frequency_cm-1": 1022, "symmetry": "B3 (∥ a)", "relative_intensity": 0, "raman_active": true, "kinetic_energy": "O 96%", "motion": "stretches W–O"}, {"frequency_cm-1": 1039, "symmetry": "B1 (∥ c)", "relative_intensity": 0, "raman_active": true, "kinetic_energy": "O 99%", "motion": "stretches W–O"}, {"frequency_cm-1": 1072, "symmetry": "B2 (∥ b)", "relative_intensity": 0, "raman_active": true, "kinetic_energy": "O 99%", "motion": "stretches W–O"}]}, "ground_state": {"method": "r²SCAN", "program": "dft", "energy_above_hull_meV_per_atom": 0, "magnetic_order": "none"}, "notes_on_the_results": {"notes": ["The second strongest line, at 667 cm⁻¹, is 84% as strong as the strongest, so a small error could make them change places.", "The Born charges, as means over directions and each element's atoms, are 8.55 for W and −2.85 for O. A line's dipole needn't follow from the mean Born charges, since their principal values run from −7.00 to −0.95 for O."]}, "run_times": {"this_property": ["r²SCAN DFPT Γ-point phonons, permittivity and Born charges with their ground state (16 atoms, 72 k-points, further k-points of its own for the field's response): 52 s on 16 vCPUs (AMD EPYC)."]}}